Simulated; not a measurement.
{"formula": "BaLaAl", "space_group": "Cmcm", "property": "a calculation that gave no result", "of": {"calculation": "the spins' linear response", "settings": {"transition": "Néel", "functional": "r2SCAN"}}, "method": {"name": "the spins' linear response, for the crystal as relaxed in r²SCAN", "program": "dft"}, "caution": "The crystal's structure or ground state is in some doubt; see the notes after the results.", "structure": {"cell": {"a": 4.693, "b": 24.451, "c": 4.396}, "sites": [["Ba", "4c", 0, 0.1785, 0.25], ["La", "4c", 0, 0.4362, 0.25], ["Al", "4c", 0, 0.032, 0.25]], "relaxed_in": "r²SCAN", "starting_structure": "a calculated one from the Alexandria database"}, "ground_state": {"method": "r²SCAN", "program": "dft", "energy_above_hull_meV_per_atom": 76, "magnetic_order": "antiferromagnetic"}, "notes_on_the_results": {"notes": ["The calculation in r²SCAN gave no ordering temperature. The response couldn't be completed, as happens where a moment dies on the finer mesh or the state is unstable, so there are no values.", "The remaining notes are on the crystal's structure and ground state.", "Only some starts reach its moments, and DFT often gives such a metal moments that the real one lacks, so this one's may not be real."]}, "run_times": {"this_calculation": ["r²SCAN single point (12 atoms, 30 k-points, spin-polarised, light settings): 34 s on 4 vCPUs (Intel Xeon).", "r²SCAN single point with exchange couplings, stopped by an error (12 atoms, 216 k-points, spin-polarised): 13 min on 16 vCPUs (AMD EPYC).", "Together these used 3.5 vCPU-hours."]}}